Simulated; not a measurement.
{"formula": "CeRhSn", "space_group": "P-62m", "property": "magnetic ground state among collinear orders", "method": {"name": "r²SCAN", "program": "dft", "known_error": "On compounds of Ce, Yb and the actinides in our tests, it told rightly whether a magnet has a net moment or is an antiferromagnet in 29 of 41, and gave moments to 30 of 43 that have no magnetic order."}, "notes": ["The moments are spins alone, and a site's is that within a sphere whose radius is about 0.4 of its atom's shortest bond.", "The values with spin–orbit coupling rest on a further run, with no atom moved and the spins started along c. All the others leave it out. A small change in Ce's spin doesn't show that the coupling matters little.", "r²SCAN leaves the 4f electron of trivalent Ce at the Fermi level, which can make an insulator a metal. A partly filled 4f shell has several states in r²SCAN, and a calculation can end in one that is up to 0.1 eV per atom above the lowest.", "r²SCAN can give a metal moments that are too large, or that the real one lacks, and can choose the wrong order.", "The moment on Ce is the spin alone, without the orbital moment, which opposes the spin and is usually larger."], "caution": "Some of these results are doubtful; see the notes after them.", "values": {"magnetic_order": "antiferromagnetic", "kind_of_order_is_decided_in_this_method": false, "net_moment_μB_per_formula_unit": 0.0, "site_moments_μB": {"Ce": [0.74, -0.74, 0.48, -0.48]}, "with_spin_orbit": {"sizes_of_spin_moments_μB": {"Ce": {"from": 0.37, "to": 0.68}}}, "without_it_on_the_same_k_points": {"sizes_of_spin_moments_μB": {"Ce": {"from": 0.47, "to": 0.73}}}, "list_of_orders": [{"order": "the ground state's order (spins opposed in 2/3 of the Ce–Ce pairs at 3.89 Å, all at 4.09 Å and none at 5.36 Å)", "energy_meV_per_magnetic_atom": -9.6}, {"order": "spins opposed in 2/3 of the Ce–Ce pairs at 3.89 Å, all at 4.09 Å and 2/3 at 5.36 Å", "energy_meV_per_magnetic_atom": -8.1}, {"order": "spins opposed in 2/3 of the Ce–Ce pairs at 3.89 Å, none at 4.09 Å and none at 5.36 Å", "energy_meV_per_magnetic_atom": -7.9}, {"order": "spins opposed in 1/3 of the Ce–Ce pairs at 3.89 Å, none at 4.09 Å and 2/3 at 5.36 Å", "energy_meV_per_magnetic_atom": -7.2}, {"order": "parallel spins", "energy_meV_per_magnetic_atom": 0}]}, "structure": {"cell": {"a": 7.464, "c": 4.092}, "sites": [["Ce", "3f", 0.4153, 0, 0], ["Rh", "1a", 0, 0, 0], ["Rh", "2d", "1/3", "2/3", 0.5], ["Sn", "3g", 0.7501, 0, 0.5]], "relaxed_in": "r²SCAN", "starting_structure": "a calculated one from the Materials Project"}, "measured": ["Measurements find no magnetic order, down to 0.05 K, by muon spin rotation (quoted by Shimura et al., arXiv:2010.03503, 2020)."], "ground_state": {"method": "r²SCAN", "program": "dft", "energy_above_hull_meV_per_atom": 0}, "notes_on_the_results": {"notes": ["By their coarse meshes of k-points, the list's energies can be several meV off.", "Learned potentials relaxed some other structures of this formula and put them higher, and DFT didn't calculate them, so one may still be lower.", "The magnetic order is undecided, since the lowest states are too close to rank with confidence. One of them has a net moment of 0.6 μB per formula unit, and the values are for another. Spins are opposed in 2/3 of the Ce–Ce pairs at 3.89 Å and in all at 4.09 Å.", "This is the lowest state found from eight collinear starts. The list's distances and energies, per Ce, are from rougher runs with fewer k-points, on the structure to which parallel spins first relaxed. With the two compared states relaxed and with the full k-points, this state lies 0.9 meV per Ce below parallel spins. The list leaves out further states, from −0.9 up.", "Parallel spins gain 11.1 meV per Ce by a distortion that changes the crystal's symmetry, to which an opposed order led, and the comparison allows for that. Much of that gain may come from another filling of the f orbitals, and not from the atoms' moves.", "In its magnetic order, a distortion strains the crystal by up to 0.2% and shifts atoms by up to 0.06 Å, which is averaged out in the structure that is given."]}}